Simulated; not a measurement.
{"formula": "Co2GaGe", "space_group": "P4/mmm", "property": "electric field gradients and quadrupole couplings", "method": {"name": "r²SCAN", "program": "dft", "known_error": "In our tests on 74 crystals, none a known magnet or with a U, 83 quadrupole couplings lay typically 10% from the measured ones, but small ones can be far off, and in four salts with nearly degenerate d orbitals Fe's Mössbauer splittings were mostly 1.6 to 3 times too large."}, "notes": ["The gradients are for atoms at rest. Vzz is the tensor's principal value of largest size. A coupling is the size of eQVzz/h, for the isotope's tabulated quadrupole moment Q (Stone, IAEA, INDC(NDS)-0833, 2021).", "The gradients are those of the magnetic state, whose order, uneven filling of the orbitals or slight distortion can give a site a gradient or an asymmetry that the structure's symmetry forbids. Where it makes a site's atoms differ, the largest is given. An NQR line leaves out the hyperfine field of that order, which would split it.", "The remaining notes are on the crystal's structure and ground state.", "r²SCAN puts the magnetic metals Cr, Fe and Co too low in energy beside many of their compounds, so one that has been made can seem unstable, most of all where that element is among its competing phases.", "r²SCAN can give a metal moments that are too large, or that the real one lacks, and can choose the wrong order."], "caution": "Some of these results are doubtful; see the notes after them.", "structure": {"cell": {"a": 4.051, "c": 2.872}, "sites": [["Co", "2e", 0, 0.5, 0.5], ["Ga", "1a", 0, 0, 0], ["Ge", "1c", 0.5, 0.5, 0]], "relaxed_in": "r²SCAN", "starting_structure": "a calculated one from the Alexandria database"}, "values": {"sites": {"Co": {"Vzz_1e21_V_per_m2": -1.3, "asymmetry": 0.44, "isotope": "59Co", "quadrupole_coupling_size_MHz": 13.2, "highest_NQR_line_MHz": 2.78}, "Ga": {"Vzz_1e21_V_per_m2": -1.98, "asymmetry": 0.0, "Vzz_axis": "along c", "isotope": "69Ga", "quadrupole_coupling_size_MHz": 8.18, "highest_NQR_line_MHz": 4.09}, "Ge": {"Vzz_1e21_V_per_m2": 2.09, "asymmetry": 0.0, "isotope": "73Ge", "quadrupole_coupling_size_MHz": 9.91, "highest_NQR_line_MHz": 1.65}}}, "ground_state": {"method": "r²SCAN", "program": "dft", "energy_above_hull_meV_per_atom": 90, "magnetic_order": "ferromagnetic"}, "notes_on_the_results": {"notes": ["By Löwdin's projections, Ga's p orbital along the axis of Vzz holds 0.84 electrons, and the two across it 0.79 each on average. These counts move charge from anions to cations, so they compare only between sites with like neighbours, and to about 0.03 electron. In our tests an imbalance of under 0.2 electron followed the gradient poorly.", "At Co and Ge, a coarser mesh of k-points may change the gradient by up to a quarter, or by 0.04 × 10²¹ V/m² where it is small."]}, "run_times": {"this_property": ["r²SCAN single point with electric field gradients, 2 runs (4 atoms, spin-polarised): 38 s (7,840 k-points) and 1.7 min (20,800 k-points) on 16 vCPUs.", "r²SCAN single point (4 atoms, 4,096 k-points, spin-polarised): 81 s on 4 vCPUs (AMD EPYC).", "Together these used 42 vCPU-minutes."]}}